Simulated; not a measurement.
{"film": "amorphous In–Ga–Zn oxide (In:Ga:Zn = 1:2:1)", "defect": "one H in an oxygen vacancy", "method": "Plane-wave PAW DFT in VASP 6.6.1, with the potentials In_d, Ga_d_GW, Zn, O and H, at 450 eV, in a periodic amorphous cell of about 72 metal atoms, made self-consistent at the one k-point (¼, ¼, ¼). Each run begins with a rough one in PBEsol, which in a charged cell gives a BRMIX warning, as it starts from neutral atoms. Every run is a single point at a structure that r²SCAN relaxed in our DFT code, in a cell that a learned potential had quenched. A defect's structure is a minimum from a search about one site. It needn't be the lowest there, nor its charge the stable one. The cell has one defect for about 100 O, and a uniform background cancels any charge. Its O are matched to the perfect film's by the least movement, which also names any vacant site, and a distance from the defect is from the nearest of that site and its H. r²SCAN and LAK are meta-GGAs, and HSE06 is a screened hybrid. A quadrupole coupling, as NMR sees it, is C_Q = eQV_zz/h, where V_zz is the largest principal value in size of the electric field gradient at the nucleus, with the atoms at rest and no spin. η is that tensor's asymmetry, from 0 to 1, and near 1 the sign of C_Q means little. Q is 2.85783 for ²H, −25.58 for ¹⁷O, 772 for ¹¹⁵In, 107 for ⁷¹Ga and 122 for ⁶⁷Zn, in mb (Pyykkö, Mol. Phys. 116, 1328, 2018), the last good to 8%. The cores are frozen, so their polarisation is left out. The atoms described are any H, any hydroxyl's O, the nearest metal to any H on metal and, where electrons are trapped, the nearby metal or pair of metals whose spheres gain most s electrons in r²SCAN. Beside an H, those must also match the metals that hold the electrons in our DFT code. If that leaves no O or no metal, the most changed one is added, which is that within 4 Å whose 1s level the defect moves most, up or down. In, Ga and Zn count as bonded to O within 2.65, 2.35 and 2.5 Å, and to H within 2.45, 2.2 and 2.25, and H to O within 1.3.", "film's_making": "The film is modelled by 8 cubic, periodic and stoichiometric cells of 171 atoms, with no surface and no hydrogen of their own. A learned potential cooled each from a melt, at 10 K/ps from 1,900 to 700 K, at no pressure. r²SCAN relaxed the cells to zero pressure, though a cube keeps a shear stress of about 1 GPa, and aged them: it put a vacancy (neutral, and +2) or a proton at each O, or a hydride beside each metal atom, relaxed, undid that and relaxed again, and kept any form that was over 0.04 eV lower with no O–O or metal–metal bond. A wider search can still find lower ones. A sputtered or ALD film isn't made so, and its structure may differ.", "known_errors": "Against PySCF's r²SCAN with all electrons in 11 small molecules, the gradients at In, Ga and Zn were on average 10 to 12% too small with the usual potentials, and 2 to 4% with semicore ones, which free the next s and p shells. With either they were about 4% too small at O, and 3% too large at H. In four cells of amorphous InGaZnO₄, semicore potentials raised In's by 10%, Ga's by 9% and Zn's by 4%. No value here is corrected for that. In five defects' cells with the usual potentials, a cutoff of 600 eV or four k-points moved an element's in r²SCAN by under 1% on average. No larger cell was tried, and no second code has repeated a film.", "lab_check": "Against seven measured couplings of Zn, Ga and O in crystalline oxides and hydroxides, r²SCAN's median miss was 20%, which misses our bar of 15%, LAK's 20% and HSE06's 18%. r²SCAN's were 20 to 26% too small at three Ga, 43% at the one Zn, and up to 17% too large at three O. With semicore potentials, which we tried afterwards, its median miss was 18%. We found none at In or H, or in a film.", "series": "Quadrupole couplings: single H atoms in oxygen vacancies in amorphous In–Ga–Zn oxide (In:Ga:Zn = 1:2:1)", "cell": {"name": "cell 3, site 118", "atoms_with_no_defect": "In18 Ga36 Zn18 O99", "side_Å": 12.83, "film's_density_g/cm³": 5.66}, "charge": "−1", "hydrogen_is": "H on metal", "metals_about_the_vacant_site_in_the_perfect_film": "InGaZn", "atoms_within_4_Å_of_the_defect_or_described_below,_by_their_numbers_in_this_cell,_xyz_in_Å": "the vacant site: 0.37 -0.32 -0.42; H 170: 0.00 0.00 0.00; Zn 62: -1.37 -0.69 0.63; In 13: 1.04 1.49 0.00; O 110: 0.71 -1.65 -1.65; Ga 49: 2.22 -0.62 -2.22; O 96: 0.58 0.57 2.49; O 97: 2.40 1.08 -1.53; O 87: -2.53 0.77 -0.93; O 105: -0.33 -2.16 1.82; O 86: -0.10 2.22 -1.77; O 159: -2.44 0.43 1.86; Ga 44: -0.23 -1.47 -3.30; O 165: 0.07 3.05 0.95; O 164: -2.69 -1.88 -0.13; Ga 32: 0.68 -1.16 3.05; Ga 52: -1.90 2.06 -2.03; Zn 69: 0.85 -3.48 0.99; In 11: -1.09 1.91 2.75; O 127: 3.82 -0.64 0.56; O 130: 2.67 2.05 1.29; O 160: 1.26 -0.58 -3.93; Zn 54: -3.12 -0.89 -1.76; O 84: 2.65 -3.16 0.23; O 93: -1.98 -1.09 -3.35; In 7: 1.40 -3.62 -2.13; In 10: 4.40 -1.67 -1.40", "about_this_form": ["Its H is bonded as at charge +1, and metals nearby trap the two further electrons. Except in Ga-rich films with no In, such forms nearly always lie over their site's form at +1 in HSE06, even with the Fermi level at the conduction edge.", "The film doesn't go back once this defect is undone, so its changes include a lasting rearrangement."], "nuclei": [{"nucleus": "²H of atom 170", "is": "an H on metal", "neighbours_(and_how_many_O_each_metal_has)": "Zn at 1.66 Å (4 O), In at 1.81 Å (4 O); nearest O at 2.44 and 2.62 Å", "C_Q_MHz": {"r²SCAN": 0.088, "LAK": 0.09, "HSE06": 0.091}, "η": {"r²SCAN": 0.09, "LAK": 0.09, "HSE06": 0.09}}, {"nucleus": "¹⁷O of atom 96", "is": "the most changed O within 4 Å", "neighbours_(and_how_many_O_each_metal_has)": "Ga at 1.82 Å (4 O), Zn at 1.97 Å (4 O), In at 2.15 Å (6 O)", "from_the_defect_Å": 2.62, "in_the_perfect_film": "Ga at 1.84 Å (4 O), Zn at 2.00 Å (4 O), In at 2.19 Å (6 O), In at 2.47 Å (6 O)", "moved_from_there_Å": 0.24, "in_the_perfect_film_in_r²SCAN": {"C_Q_MHz": -2.87, "η": 0.97}, "C_Q_MHz": {"r²SCAN": 3.74, "LAK": -3.56, "HSE06": -3.9}, "η": {"r²SCAN": 0.99, "LAK": 0.97, "HSE06": 0.99}}, {"nucleus": "⁶⁷Zn of atom 62", "is": "the nearest metal to an H on metal", "neighbours": "O at 1.94, 1.97, 2.15 and 2.43 Å; H at 1.66 Å; nearest metal Zn at 2.97 Å", "from_the_defect_Å": 1.66, "in_the_perfect_film": "O at 1.92, 1.96, 2.00, 2.17 and 2.37 Å; nearest metal Zn at 2.90 Å", "moved_from_there_Å": 0.17, "in_the_perfect_film_in_r²SCAN": {"C_Q_MHz": -18.4, "η": 0.76}, "C_Q_MHz": {"r²SCAN": 17.3, "LAK": 17.7, "HSE06": 17.7}, "η": {"r²SCAN": 0.75, "LAK": 0.76, "HSE06": 0.76}}, {"nucleus": "¹¹⁵In of atom 10", "is": "a metal with a share of the trapped electrons", "neighbours": "O at 2.10, 2.16, 2.28 and 2.45 Å; nearest metal Ga at 2.55 Å", "from_the_defect_Å": 4.36, "in_the_perfect_film": "O at 2.07, 2.12, 2.15, 2.19, 2.37 and 2.47 Å; nearest metal Ga at 2.95 Å", "moved_from_there_Å": 0.38, "s_electrons_gained_in_r²SCAN": 0.14, "in_the_perfect_film_in_r²SCAN": {"C_Q_MHz": 232, "η": 0.95}, "C_Q_MHz": {"r²SCAN": -375, "LAK": -386, "HSE06": -398}, "η": {"r²SCAN": 0.53, "LAK": 0.51, "HSE06": 0.53}}, {"nucleus": "⁷¹Ga of atom 49", "is": "a metal with a share of the trapped electrons", "neighbours": "O at 1.84, 1.91 and 1.97 Å; nearest metal In at 2.55 Å", "from_the_defect_Å": 2.6, "in_the_perfect_film": "O at 1.82, 1.82, 1.84 and 1.86 Å; nearest metal In at 2.80 Å", "moved_from_there_Å": 0.95, "s_electrons_gained_in_r²SCAN": 0.11, "in_the_perfect_film_in_r²SCAN": {"C_Q_MHz": 9.8, "η": 0.96}, "C_Q_MHz": {"r²SCAN": 27.2, "LAK": 28.2, "HSE06": 27.8}, "η": {"r²SCAN": 0.18, "LAK": 0.28, "HSE06": 0.2}}], "other_atoms_within_4_Å": {"columns": "the atom (and its neighbours), its distance from the defect in Å, C_Q in MHz in the perfect film in r²SCAN, the same here in r²SCAN, LAK and HSE06, and η here in r²SCAN", "rows": ["In 13 (4 O and 1 H, was 6 O) 1.81 268 213 212 223 0.30", "O 110 (InGa2, was In2Ga) 1.84 4.92 3.03 2.85 3.02 0.50", "O 97 (In2Ga) 2.71 3.75 5.05 4.77 5.26 0.08", "O 87 (InGaZn2) 2.80 3.61 3.41 3.20 3.57 0.57", "O 105 (GaZn3) 2.84 1.75 -1.14 -1.08 -1.23 0.84", "O 86 (InGa2) 2.84 5.03 4.77 4.41 5.00 0.68", "O 159 (In2Zn2) 3.10 1.44 1.66 1.62 1.67 0.66", "Ga 44 (4 O) 3.16 -11.8 -22.1 -22.1 -23.0 0.93", "O 165 (In2Ga2) 3.20 3.27 2.80 2.64 2.89 0.55", "O 164 (InZn3) 3.28 -1.59 -1.53 -1.50 -1.53 0.11", "Ga 32 (4 O) 3.33 7.0 9.7 9.7 10.0 0.60", "Ga 52 (4 O) 3.46 20.1 18.8 18.8 19.6 0.62", "Zn 69 (4 O) 3.49 14.9 17.7 18.1 18.2 0.76", "In 11 (6 O) 3.52 -120 -141 -138 -148 0.95", "O 127 (InGa2) 3.60 5.49 5.68 5.32 5.88 0.80", "O 130 (InGaZn, was InGaZn2) 3.61 1.60 2.52 2.36 2.62 0.14", "O 160 (Ga2Zn2, was Ga2Zn) 3.64 4.96 -2.53 -2.43 -2.58 0.35", "Zn 54 (4 O) 3.69 21.1 -17.3 -17.6 -18.4 0.55", "O 84 (Ga2Zn, was InGa2Zn) 3.70 4.24 4.46 4.28 4.57 0.67", "O 93 (Ga2Zn) 3.83 5.19 5.52 5.13 5.71 0.75", "In 7 (5 O) 3.86 170 239 236 250 0.99"]}, "run_times": ["r²SCAN ground state, with core levels and field gradients, in VASP, 2 runs (171 atoms): 571 to 829 s each on 16 vCPUs (Intel Xeon).", "LAK ground state, with core levels and field gradients, in VASP (171 atoms): 841 s on 16 vCPUs (AMD EPYC).", "HSE06 ground state, with core levels and field gradients, in VASP (171 atoms): 3,006 s on 16 vCPUs (AMD EPYC)."]}